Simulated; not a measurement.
{"formula": "In2S3", "space_group": "Fddd", "property": "dielectric response", "method": {"name": "r²SCAN perturbation theory, at 0 K", "program": "dft", "known_error": "In our tests against measurements, in r²SCAN, electronic permittivities of main-group and closed-shell compounds were typically 4% too high (65 crystals), and static ones from 20 to 40 were 16% off (20, mostly measured at room temperature)."}, "notes": ["In our tests on crystals that have gaps under 1.5 eV and no Pb or Bi, the electronic permittivity was up to 40% off.", "The indices and the reflectance, at normal incidence, hold well below the gap and above the vibrations, and the polarisability is by Clausius and Mossotti's relation. A single permittivity is a mean over directions, and the single index and the reflectance follow from the mean electronic permittivity. The principal indices are listed lowest first, and the birefringence is their spread.", "Tensors have x along a and y in the plane of a and b, and a Born tensor is that of the atom at its site's listed position, with a row for each direction of the field. An element's sites are numbered in the structure's order.", "The listed frequencies are harmonic, at Γ and transverse, with each degenerate set given once. Stability away from Γ wasn't calculated.", "The remaining notes are on the crystal's structure and ground state.", "The gap in r²SCAN is typically 20 to 30% too narrow, by our tests."], "caution": "Some of these results are doubtful; see the notes after them.", "values": {"static_permittivity": 24.6, "electronic_permittivity": 7.17, "ionic_permittivity": 17.4, "refractive_index": 2.68, "principal_refractive_indices": [2.654, 2.678, 2.704], "birefringence": 0.05, "reflectance_below_the_gap": 0.208, "electronic_polarisability_Å3_per_formula_unit": 18.5, "static_permittivity_tensor": [[25.8, 0, 0], [0, 24.8, 0], [0, 0, 23.1]], "electronic_permittivity_tensor": [[7.04, 0, 0], [0, 7.17, 0], [0, 0, 7.31]], "born_charges_e": [{"site": "In1", "mean": 3.44, "tensor": [[3.08, 0.42, 0], [0.48, 3.0, 0], [0, 0, 4.24]]}, {"site": "In2", "mean": 3.89, "tensor": [[4.0, -0.92, 0], [-1.02, 4.34, 0], [0, 0, 3.34]]}, {"site": "S1", "mean": -2.39, "tensor": [[-1.65, 0, 0], [0, -3.5, 0.07], [0, -0.15, -2.02]]}, {"site": "S2", "mean": -2.47, "tensor": [[-2.72, 0.14, 1.05], [0.27, -1.92, 0.01], [0.78, 0.26, -2.78]]}], "infrared_active_frequencies_cm-1": [62, 70, 73, 92, 101, 117, 133, 134, 153, 167, 210, 211, 214, 218, 234, 253, 255, 270, 275, 298, 307], "permittivity_that_each_adds": [1.23, 1.16, 1.28, 0.1, 0.75, 1.71, 0.69, 3.43, 2.57, 1.64, 0.01, 0.93, 0.01, 0.65, 1.05, 0.13, 0.0, 0.04, 0.02, 0.01, 0.0], "other_optical_frequencies_cm-1": [44, 46, 57, 67, 67, 85, 86, 87, 94, 109, 113, 126, 132, 136, 176, 183, 201, 212, 218, 218, 219, 226, 233, 242, 257, 261, 268, 271, 280, 286, 291, 292, 296, 298, 305, 308], "highest_polar_longitudinal_frequency_cm-1": 309}, "measured": ["Measured on In2S3 (β, I41/amd): electronic permittivity 6.5 (300 K, n-type).", "Measured on In2S3 (I41/amd): electronic permittivity 6.5.", "Measured on In2S3 (tetragonal defect spinel, I41/amd): highest zone-centre phonon 367 cm⁻¹ (Raman scattering).", "Measured on In2S3 (beta, I41/amd): highest zone-centre phonon 368 cm⁻¹ (300 K, Raman).", "Measured on In2S3 (γ, P-3m1): refractive index 2.84 (300 K, Sb-doped).", "Measured on In2S3 (γ, P-3m1): refractive index 3.06 (300 K, As-doped).", "Measured on In2S3 (I41/amd): static permittivity 13.5."], "structure": {"origin_choice": 2, "cell": {"a": 7.536, "b": 10.772, "c": 22.737}, "sites": [["In", "16g", 0.125, 0.125, 0.0464], ["In", "16g", 0.125, 0.125, 0.3747], ["S", "16e", 0.3744, 0.125, 0.125], ["S", "32h", 0.1191, 0.3634, 0.2052]], "relaxed_in": "r²SCAN", "starting_structure": "a calculated one from the Open Quantum Materials Database"}, "ground_state": {"method": "r²SCAN", "program": "dft", "energy_above_hull_meV_per_atom": 34, "magnetic_order": "none"}, "notes_on_the_results": {"notes": ["The k-mesh may be coarse for the vibrations. It wasn't refined further, since a small error in their forces would change the static permittivity by under 4%.", "The least direct gap is only 1.47 eV in r²SCAN, whose gaps are usually too narrow, so the electronic permittivity and the figures that grow with it may be too large. In our tests r²SCAN's ε∞ was 7% above measurement in GaAs, but 29% in Cu₂O, whose band edge has d states.", "Of the 17.4 that the ions add to the mean permittivity, 3.43 comes from the vibration at 134 cm⁻¹ (kinetic energy 54% S and 46% In), 2.57 from that at 153 cm⁻¹ (84% S and 16% In) and 1.71 from that at 117 cm⁻¹ (83% In and 17% S). The lowest vibration that adds 0.1 or more is at 62 cm⁻¹ (87% In and 13% S), and adds 1.23. The polar vibrations' mean frequency, weighted by what each adds and taken over inverse squares, is 109 cm⁻¹.", "The lowest optical vibration's kinetic energy is 83% In and 17% S, and the highest one's 91% S.", "The structure's symmetry forbids piezoelectricity.", "The remaining notes are on the crystal's structure and ground state.", "The crystal lies 34 meV per atom above another structure of this formula, a measured one (COD 4000813) in space group I4_1/amd."]}, "run_times": {"this_property": ["r²SCAN DFPT Γ-point phonons, permittivity and Born charges with their ground state (20 atoms, 48 k-points, further k-points of its own for the field's response): 2.8 min on 16 vCPUs (Intel Xeon)."]}}